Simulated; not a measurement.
{"series": "Capture at the levels of Al_Ga–Ca_Ga in β-Ga₂O₃", "what_changes": "the charge", "about": "These values are gathered from the members' own records, and the series may have further members that aren't given here. A pair of members is compared in the methods that have both. The methods disagree on it if two put it in opposite orders, each by more than any stated margin, and it's otherwise too close to tell if one is within that margin. Signs are counted likewise. A percentage is null where the mean size is within the margin. Agreement between methods doesn't show that they're right.", "quantities": [{"quantity": "the level above the valence band, in eV", "methods_and_checks": ["DFT, in supercells of 120 to 224 sites, with the screened hybrid HSE06, r²SCAN with 1/ε∞ of exact exchange (DD-r²SCAN), the middle-range hybrid HISS and plain r²SCAN. Each has its own band edges and its own curves, along the line between the two charges' minima. A small v is a vacancy. HSE06's levels passed their lab check, missing 55 measured ones, mostly in Si, Ge and GaN, by 0.13 eV on average (10% of the gap), while HISS's and r²SCAN's failed it. HSE06's differences within a host missed by 0.14 eV, nearly their own mean size, its only three in oxides were about 0.4 eV too shallow, and no gate oxide or silicon nitride was checked."], "members": [{"member": "(+1/0)", "note": "It lies on site 2 of Ga's 2 kinds (6 O at a mean 2.00 Å in the crystal) and site 2 of Ga's 2 kinds (6 O at a mean 2.00 Å in the crystal). Its own record has further notes. It's outside the gap in r²SCAN.", "HSE06": 0.53, "DD-r²SCAN": 1.3, "HISS": 1.13, "r²SCAN": -0.1}, {"member": "(0/-1)", "note": "It lies on site 2 of Ga's 2 kinds (6 O at a mean 2.00 Å in the crystal) and site 2 of Ga's 2 kinds (6 O at a mean 2.00 Å in the crystal).", "HSE06": 0.81, "DD-r²SCAN": 1.6, "HISS": 1.42, "r²SCAN": 0.21}], "agreement": {"margin": 0.03, "all methods": {"on_each_pair's_order": {"disagree": 0}}, "DD-r²SCAN against HSE06": {"on_each_member's_sign": {"agree": 2, "disagree": 0}, "on_each_pair's_order": {"disagree": 0}, "mean_difference": 0.78, "mean_absolute_difference_as_percent_of_the_mean_size": 116.4, "mean_absolute_difference_in_changes_between_members_as_percent_of_their_mean_size": 7.1}, "HISS against HSE06": {"on_each_member's_sign": {"agree": 2, "disagree": 0}, "on_each_pair's_order": {"disagree": 0}, "mean_difference": 0.605, "mean_absolute_difference_as_percent_of_the_mean_size": 90.3, "mean_absolute_difference_in_changes_between_members_as_percent_of_their_mean_size": 3.6}, "r²SCAN against HSE06": {"on_each_pair's_order": {"disagree": 0}, "mean_difference": -0.615, "mean_absolute_difference_as_percent_of_the_mean_size": 91.8, "mean_absolute_difference_in_changes_between_members_as_percent_of_their_mean_size": 10.7}}}, {"quantity": "the mean of the two charges' relaxation energies, in eV", "methods_and_checks": ["DFT, in supercells of 120 to 224 sites, with the screened hybrid HSE06, r²SCAN with 1/ε∞ of exact exchange (DD-r²SCAN), the middle-range hybrid HISS and plain r²SCAN. Each has its own band edges and its own curves, along the line between the two charges' minima. A small v is a vacancy. These missed their lab check: 20 in HSE06, mostly in GaN, were too large by 0.17 eV on average (53% of their mean), as an offset and not a factor, though changes within a host were good to 28%."], "members": [{"member": "(+1/0)", "note": "It lies on site 2 of Ga's 2 kinds (6 O at a mean 2.00 Å in the crystal) and site 2 of Ga's 2 kinds (6 O at a mean 2.00 Å in the crystal). Its own record has further notes. HSE06's rests on an extended curve.", "HSE06": 1.07, "DD-r²SCAN": 1.34, "HISS": 1.43, "r²SCAN": 0.32}, {"member": "(0/-1)", "note": "It lies on site 2 of Ga's 2 kinds (6 O at a mean 2.00 Å in the crystal) and site 2 of Ga's 2 kinds (6 O at a mean 2.00 Å in the crystal). HSE06's and r²SCAN's rest on an extended curve.", "HSE06": 1.12, "DD-r²SCAN": 1.33, "HISS": 1.42, "r²SCAN": 0.39}], "agreement": {"margin": 0.03, "all methods": {"on_each_member's_sign": {"agree": 2, "disagree": 0}, "on_each_pair's_order": {"agree": 0, "disagree": 0}}, "DD-r²SCAN against HSE06": {"on_each_member's_sign": {"agree": 2, "disagree": 0}, "on_each_pair's_order": {"agree": 0, "disagree": 0}, "mean_difference": 0.24, "mean_absolute_difference_as_percent_of_the_mean_size": 21.9, "mean_absolute_difference_in_changes_between_members_as_percent_of_their_mean_size": 120.0}, "HISS against HSE06": {"on_each_member's_sign": {"agree": 2, "disagree": 0}, "on_each_pair's_order": {"agree": 0, "disagree": 0}, "mean_difference": 0.33, "mean_absolute_difference_as_percent_of_the_mean_size": 30.1, "mean_absolute_difference_in_changes_between_members_as_percent_of_their_mean_size": 120.0}, "r²SCAN against HSE06": {"on_each_member's_sign": {"agree": 2, "disagree": 0}, "on_each_pair's_order": {"disagree": 0}, "mean_difference": -0.74, "mean_absolute_difference_as_percent_of_the_mean_size": 67.6, "mean_absolute_difference_in_changes_between_members_as_percent_of_their_mean_size": 40.0}}}, {"quantity": "the classical barrier to capturing an electron, in eV, where the level is in the gap and the curves give one under 2.5", "methods_and_checks": ["DFT, in supercells of 120 to 224 sites, with the screened hybrid HSE06, r²SCAN with 1/ε∞ of exact exchange (DD-r²SCAN), the middle-range hybrid HISS and plain r²SCAN. Each has its own band edges and its own curves, along the line between the two charges' minima. A small v is a vacancy. These missed their lab check: half of 16 in HSE06 were 0.12 to 2.3 eV where the measured activation energy is under 0.09, so a high one doesn't show that the real capture is slow."], "members": [{"member": "(+1/0)", "note": "It lies on site 2 of Ga's 2 kinds (6 O at a mean 2.00 Å in the crystal) and site 2 of Ga's 2 kinds (6 O at a mean 2.00 Å in the crystal). Its own record has further notes. HSE06's, DD-r²SCAN's and HISS's rest on an extended curve."}, {"member": "(0/-1)", "note": "It lies on site 2 of Ga's 2 kinds (6 O at a mean 2.00 Å in the crystal) and site 2 of Ga's 2 kinds (6 O at a mean 2.00 Å in the crystal). r²SCAN's rests on an extended curve."}]}, {"quantity": "the classical barrier to capturing a hole, in eV, where the level is in the gap and the curves give one under 2.5", "methods_and_checks": ["DFT, in supercells of 120 to 224 sites, with the screened hybrid HSE06, r²SCAN with 1/ε∞ of exact exchange (DD-r²SCAN), the middle-range hybrid HISS and plain r²SCAN. Each has its own band edges and its own curves, along the line between the two charges' minima. A small v is a vacancy. These missed their lab check: half of 16 in HSE06 were 0.12 to 2.3 eV where the measured activation energy is under 0.09, so a high one doesn't show that the real capture is slow."], "members": [{"member": "(+1/0)", "note": "It lies on site 2 of Ga's 2 kinds (6 O at a mean 2.00 Å in the crystal) and site 2 of Ga's 2 kinds (6 O at a mean 2.00 Å in the crystal). Its own record has further notes. HSE06's and DD-r²SCAN's rest on an extended curve.", "HSE06": 0.06, "DD-r²SCAN": 0.0, "HISS": 0.01}, {"member": "(0/-1)", "note": "It lies on site 2 of Ga's 2 kinds (6 O at a mean 2.00 Å in the crystal) and site 2 of Ga's 2 kinds (6 O at a mean 2.00 Å in the crystal). HSE06's, DD-r²SCAN's, HISS's and r²SCAN's rest on an extended curve.", "HSE06": 0.0, "DD-r²SCAN": 0.03, "HISS": 0.0, "r²SCAN": 0.02}], "agreement": {"margin": 0.03, "all methods": {"on_each_member's_sign": {"agree": 0, "disagree": 0, "too_close_to_tell": 2}, "on_each_pair's_order": {"agree": 0, "disagree": 0}}, "DD-r²SCAN against HSE06": {"on_each_member's_sign": {"agree": 0, "disagree": 0, "too_close_to_tell": 2}, "on_each_pair's_order": {"agree": 0, "disagree": 0}, "mean_difference": -0.015, "mean_absolute_difference_as_percent_of_the_mean_size": null, "mean_absolute_difference_in_changes_between_members_as_percent_of_their_mean_size": 150.0}, "HISS against HSE06": {"on_each_member's_sign": {"agree": 0, "disagree": 0, "too_close_to_tell": 2}, "on_each_pair's_order": {"agree": 0, "disagree": 0}, "mean_difference": -0.025, "mean_absolute_difference_as_percent_of_the_mean_size": null, "mean_absolute_difference_in_changes_between_members_as_percent_of_their_mean_size": 83.3}}}]}